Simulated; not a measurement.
{"formula": "NaBa2OsO6", "space_group": "Fm-3m", "property": "Mössbauer parameters", "of": {"nucleus": "189Os"}, "method": {"name": "r²SCAN", "program": "dft", "known_error": "In our tests its isomer shifts missed 5 measured ones by 0.18 mm/s on average, of a range of 5.3."}, "notes": ["The parameters are for atoms at rest. They are calculated with harder PAW data than usual. Velocities are for the γ ray of 36.2 keV.", "The hyperfine field rests on the calculated magnetic order, leaves out its orbital and dipolar parts, which can be as large, and isn't given as a value. It has hardly been tested at this nucleus, and may be several times off.", "The isomer shift is against a source of ¹⁸⁹Ir, from the density at the nucleus by a straight line that is fitted to the measured shifts of 5 sites. So few sites, none of them in an alloy, make the known error itself unsure, and three of them are complex ions, which we calculated in salts of our own choice.", "The values leave out spin–orbit coupling.", "The remaining notes are on the crystal's structure and ground state.", "Without a U, r²SCAN can turn an insulating oxide or halide with moments into a metal.", "The magnetic orders were compared without spin–orbit coupling, which is strong on Os, and can change which is lowest.", "r²SCAN can give a metal moments that are too large, or that the real one lacks, and can choose the wrong order."], "caution": "The crystal's structure or ground state is in some doubt; see the notes after the results.", "structure": {"cell": {"a": 8.278}, "sites": [["Na", "4a", 0, 0, 0], ["Ba", "8c", 0.25, 0.25, 0.25], ["Os", "4b", 0.5, 0.5, 0.5], ["O", "24e", 0.2728, 0, 0]], "relaxed_in": "r²SCAN", "starting_structure": "a measured one from the Crystallography Open Database"}, "values": {"sites": {"Os": {"isomer_shift_mm_per_s": -2.0, "quadrupole_coupling_mm_per_s": 0, "contact_hyperfine_field_T": null}}}, "ground_state": {"method": "r²SCAN", "program": "dft", "energy_above_hull_meV_per_atom": 0, "magnetic_order": "ferromagnetic"}, "notes_on_the_results": {"notes": ["At Os the calculation gives a contact hyperfine field of −46.2 T, counted as positive along the crystal's net spin moment.", "By Löwdin's projections, Os's d orbitals hold 5.48 electrons. These counts move charge from anions to cations, so they compare only between sites with like neighbours, and to about 0.03 electron.", "The remaining notes are on the crystal's structure and ground state.", "The Os ions lie on a symmetry axis and, by a rough count from the net moment, may have their d level partly filled. Uniform strains that split it led to no clearly lower state, but no run started from a Jahn–Teller distortion that alternates from ion to ion. So r²SCAN could have missed a gap that needs such a distortion, or an order of the orbitals or charges."]}, "run_times": {"this_property": ["r²SCAN single point with electric field gradients, 2 runs (10 atoms, spin-polarised, 800 eV cutoff): 28 s (11×11×11 k-mesh) and 43 s (14×14×14 k-mesh) on 16 vCPUs (AMD EPYC).", "r²SCAN single point (10 atoms, 1,024 k-points, spin-polarised): 2.0 min on 4 vCPUs (Intel Xeon).", "Together these used 27 vCPU-minutes."]}}